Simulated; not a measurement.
{"formula": "Ag4TiSe4", "space_group": "I-42m", "property": "Seebeck coefficient against doping and temperature", "of": {"carriers": "holes"}, "method": {"name": "Boltzmann equation at a constant relaxation time, on HSE06's bands with spin–orbit coupling", "program": "The DFT code and BoltzTraP2 26.3.1", "known_error": "In our only tests with gaps over 1 eV in r²SCAN, on three oxides and TiCoSb, whose gaps reach 2.2 eV, it fell short of all 14 measured coefficients, typically by a third. Our tests had bands that were fitted to HSE06's levels at fewer k-points."}, "notes": ["Each mass is that of one parabolic band with as many holes and the same conductivity or Seebeck coefficient.", "While one sign of carrier conducts, the coefficient depends on how the relaxation time changes with energy, and not on its length. The second set of values has scattering in proportion to the density of states, which in doped crystals missed measurements by more, nearly always falling short, and sometimes had the wrong sign.", "Doping only moves the Fermi level in the static crystal's bands, which is crude at 10²¹ per cm³. Phonon drag and polarons are left out, and whether the crystal can be so doped or so heated isn't calculated.", "The remaining notes are on the crystal's structure and ground state.", "r²SCAN+rVV10 puts Cu's and Ag's filled d levels too high, so such a compound's gap is typically 0.6 to 1.1 eV too narrow, and can close."], "caution": "Some of these results are doubtful; see the notes after them.", "values": {"net_doping_per_cm3": [1e+18, 1e+19, 1e+20, 1e+21], "seebeck_coefficient_microvolt_per_K": {"300 K": [593, 396, 202, 62], "600 K": [678, 480, 285, 119], "900 K": [734, 535, 339, 158]}, "seebeck_coefficient_with_scattering_by_density_of_states_microvolt_per_K": {"300 K": [555, 359, 175, 25], "600 K": [635, 437, 241, 66], "900 K": [680, 482, 285, 103]}, "seebeck_coefficient_by_axis_microvolt_per_K": {"a": {"300 K": [593, 396, 202, 57], "600 K": [674, 475, 280, 110], "900 K": [725, 527, 330, 149]}, "c": {"300 K": [null, null, null, 165], "600 K": [804, 607, 415, 228], "900 K": [848, 650, 451, 240]}}, "conductivity_over_relaxation_time_1e18_per_ohm_m_s": {"300 K": [0.024, 0.24, 2.3, 19], "600 K": [0.021, 0.21, 2.0, 18], "900 K": [0.019, 0.19, 1.8, 17]}, "conductivity_over_relaxation_time_by_axis_1e18_per_ohm_m_s": {"a": {"300 K": [0.035, 0.35, 3.4, 27], "600 K": [0.03, 0.3, 2.9, 25], "900 K": [0.026, 0.26, 2.6, 23]}, "c": {"300 K": [null, null, null, 2.5], "600 K": [0.0022, 0.022, 0.23, 4.1], "900 K": [0.0036, 0.037, 0.38, 5.1]}}, "undoped_seebeck_coefficient_microvolt_per_K": {"900 K": 378}, "undoped_seebeck_coefficient_with_scattering_by_density_of_states_microvolt_per_K": {"900 K": 462}, "undoped_seebeck_coefficient_by_axis_microvolt_per_K": {"a": {"900 K": 413}, "c": {"900 K": 3}}, "undoped_conductivity_over_relaxation_time_1e18_per_ohm_m_s": {"900 K": 7e-05}, "undoped_conductivity_over_relaxation_time_by_axis_1e18_per_ohm_m_s": {"a": {"900 K": 9.6e-05}, "c": {"900 K": 1.8e-05}}, "undoped_carriers_of_each_sign_per_cm3": {"900 K": 2400000000000000.0}, "fermi_level_below_the_valence_band_top_eV": {"300 K": [-0.12, -0.06, 0.01, 0.15], "600 K": [-0.29, -0.17, -0.04, 0.13], "900 K": [-0.48, -0.3, -0.12, 0.1]}, "conductivity_mass_in_electron_masses": {"300 K": [1.2, 1.2, 1.2, 1.5], "600 K": [1.4, 1.4, 1.4, 1.6], "900 K": [1.5, 1.5, 1.5, 1.7]}, "seebeck_mass_in_electron_masses": {"300 K": [2.2, 2.2, 2.1, 2.1], "600 K": [2.1, 2.1, 2.1, 2.2], "900 K": [2.1, 2.1, 2.1, 2.2]}, "highest_power_factor_over_relaxation_time_1e10_W_per_m_K2_s": {"300 K": 9.8, "600 K": 25, "900 K": 42}, "doping_at_that_power_factor_per_cm3": {"300 K": 2e+20, "600 K": 1e+21, "900 K": 1e+21}, "seebeck_coefficient_at_that_power_factor_microvolt_per_K": {"300 K": 166, "600 K": 119, "900 K": 158}, "gap_of_these_bands_eV": 1.92}, "structure": {"cell": {"a": 6.206, "c": 11.346}, "sites": [["Ag", "4c", 0, 0.5, 0], ["Ag", "4e", 0, 0, 0.2792], ["Ti", "2a", 0, 0, 0], ["Se", "8i", 0.226, 0.226, 0.1256]], "relaxed_in": "r²SCAN+rVV10", "starting_structure": "a calculated one, made by putting other elements into a structure from the Materials Project or the Crystallography Open Database and relaxing it with the learned potential PET-OMat"}, "ground_state": {"method": "r²SCAN+rVV10", "program": "dft", "energy_above_hull_meV_per_atom": 61, "magnetic_order": "none"}, "notes_on_the_results": {"notes": ["HSE06's levels were calculated at every k-point. A rough fit to them, from r²SCAN's bands, served only to choose the first of those k-points.", "The bands have a gap of 1.92 eV, against a gap of 1.28 eV in r²SCAN with spin–orbit coupling.", "Within 0.3 eV of their top, the valence bands have maxima at the zone-boundary point k = (0.5, 0.5, 0) (2 valleys, in one spin–orbit branch), at the zone-boundary point k = (0.5, 0.5, 0) (one valley, in one spin–orbit branch, 0.01 eV lower) and at the zone-boundary point k = (0.5, 0.5, 0) (2 valleys, 0.14 eV lower). Here k is in the reciprocal axes of the conventional cell. Valleys with a barrier of under 15 meV between them count as one. Where the coupling parts the spins, a valley that is named for a point may lie beside it. Where two bands cross, the interpolation can make the crossing look like a valley.", "The sums count the calculated bands' states within 1.2 eV of the band edges, with BoltzTraP2's limit on the Fermi function's argument (fd._FD_XMAX) set to 60. For the second set, our script finds the mean squared velocity at each energy in bins of 0.005 meV, on up to eight randomly shifted k-meshes.", "BoltzTraP2 interpolated the bands from 135 k-points that symmetry leaves distinct, and misses further points near the edges by about 1 meV. As a check, the sums were repeated with those further points in the interpolation, with other random shifts. That changes the given tables of Seebeck coefficients and conductivities by 7% or less, with a coefficient's size taken as at least 86 μV/K and at most 500. Any that it changes by over 10%, or doesn't give, is null, as is an axis's coefficient wherever its conductivity is. So is any mass or power factor that rests on one, or itself changes by over 10%, or whose best doping isn't settled.", "The undoped values hang on the gap, and the coefficient above all on the assumption that electrons and holes have the same relaxation time. At 900 K they hold only for a perfect crystal, since a real one's defects can outnumber so few carriers. At 300 and 600 K so few carriers cross the gap that they aren't given.", "The values without an axis are for grains of all orientations side by side. It can conduct under 5% as well along c as it does at best, so the coefficient there is of little use.", "The highest power factor is sought among the dopings of 10¹⁷ to 10²¹ per cm³ that give the coefficient the carriers' own sign, and leave the Fermi level within 0.5 eV of the gap. At 600 and 900 K it is still rising at one of those limits."]}, "run_times": {"this_property": ["r²SCAN single point, 2 runs (9 atoms): 9 s (75 k-points) and 13 s (200 k-points) on 4 vCPUs (AMD EPYC).", "r²SCAN single point with band energies, 2 runs (9 atoms, 75 k-points): 20 s (bands at 50 k-points) and 21 s (bands at 40 k-points) on 4 vCPUs (AMD EPYC).", "r²SCAN+SOC single point with band energies, 5 runs (9 atoms, 75 k-points): from 20 s (bands at 23 k-points) to 58 s (bands at 52 k-points) on 16 vCPUs, summing to 2.5 min.", "r²SCAN+SOC single point with band energies, 2 runs (9 atoms, 75 k-points, bands at 5 k-points): 52 to 58 s each on 4 vCPUs (Intel Xeon).", "Gaussian-process model of a hybrid's correction to the bands, 4 runs: 1 to 3 s each on 4 vCPUs (AMD EPYC), summing to 9 s.", "HSE06+SOC single point with band energies, 3 runs (9 atoms, 16 k-points, light settings): from 3.7 min (bands at 12 k-points) to 4.2 min (bands at 18 k-points) on 16 vCPUs (Intel Xeon), summing to 12 min.", "HSE06+SOC single point with band energies, 4 runs (9 atoms, 16 k-points, light settings): from 2.7 min (bands at 6 k-points) to 35 min (bands at 83 k-points) on 16 vCPUs (Intel Xeon), summing to 59 min.", "BoltzTraP2, band interpolation and Boltzmann transport, 2 runs (9 atoms, 18 bands): 28 s (175 irreducible k-points) and 30 s (135 irreducible k-points) on 4 vCPUs (AMD EPYC).", "BoltzTraP2, band interpolation and search for valleys (9 atoms, 18 bands, 135 irreducible k-points): 3 s on 4 vCPUs (AMD EPYC).", "Together these used 20 vCPU-hours."]}}